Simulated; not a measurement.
{"formula": "Ca2Pd3Ge2", "space_group": "C2/m", "property": "plasma frequency and Fermi velocity", "method": {"name": "r²SCAN", "program": "The DFT code and BoltzTraP2 26.3.1", "known_error": "In our tests on 28 metals, its plasma frequencies missed the measured ones by 13% in the median and were mostly too high, most of all in the magnets Fe and FeSn, at 1.7 and 2.6 times the measured."}, "notes": ["BoltzTraP2 interpolated the bands from 1102 irreducible k-points. The sums over the Fermi surface are at 300 K, without spin–orbit coupling. The plasma frequency is Drude's, unscreened. All electrons are taken to have one mean free path λ, which isn't calculated. Correlations that make electrons heavier are left out."], "values": {"plasma_frequency_eV": 3.4, "rms_fermi_velocity_1e5_m_per_s": 5.87, "resistivity_times_mean_free_path_1e-16_ohm_m2": 26.8, "lowest_plasma_frequency_eV": 1.17, "highest_plasma_frequency_eV": 5.1, "resistivity_times_mean_free_path_along_best_axis_1e-16_ohm_m2": 12.2, "resistivity_times_mean_free_path_along_worst_axis_1e-16_ohm_m2": 176}, "structure": {"cell": {"a": 10.741, "b": 3.922, "c": 7.097, "beta": 113.45}, "sites": [["Ca", "4i", 0.3745, 0, 0.2345], ["Pd", "2a", 0, 0, 0], ["Pd", "4i", 0.1399, 0, 0.4287], ["Ge", "4i", 0.3465, 0, 0.7775]], "relaxed_in": "r²SCAN", "starting_structure": "a calculated one from the Alexandria database"}, "ground_state": {"method": "r²SCAN", "program": "dft", "energy_above_hull_meV_per_atom": 63, "magnetic_order": "none"}, "notes_on_the_results": {"notes": ["The plasma frequency is 5.10 eV along b, 2.69 at 12° from the normal to the ab plane and 1.17 at 12° from a, with a root mean square of 3.40. On their own k-mesh, these sums have 0.25 states per eV and atom at the Fermi level.", "The resistivity times λ is 12.2 × 10⁻¹⁶ Ω m² along b, 41.1 at 11° from the normal to the ab plane and 176 at 11° from a, with a harmonic mean of 26.8."]}, "run_times": {"this_property": ["r²SCAN single point with band energies, 5 runs (7 atoms, 384 k-points): from 12 s (bands at 144 k-points) to 20 s (bands at 1,102 k-points) on 16 vCPUs (AMD EPYC), summing to 83 s.", "BoltzTraP2, band interpolation and Boltzmann transport, 3 runs (7 atoms, 4 bands): from 4 s (144 irreducible k-points) to 8 s (1,102 irreducible k-points) on 4 vCPUs (AMD EPYC), summing to 17 s.", "Together these used 23 vCPU-minutes."]}}